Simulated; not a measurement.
{"formula": "K2NaUTe4", "space_group": "P2/m", "property": "Bader charges", "method": {"name": "r²SCAN+rVV10, with Bader's analysis of the density", "program": "our DFT code", "known_error": "In our tests on over 100 crystals, our DFT code's and VASP's mean charges of an element differed by 0.01 e in the median, and by about 0.3 e at most, in perchlorates, where our DFT code's match a calculation with all the electrons."}, "notes": ["A Bader charge is not an oxidation state: in a salt it's usually smaller, and in an alloy it also counts how the atoms share the space.", "Our own script averages the atoms' charges, and gives any maximum of the density on a bond between two like atoms of a non-metal or metalloid to those atoms.", "The values leave out spin–orbit coupling.", "The remaining notes are on the crystal's structure and ground state.", "A partly filled 5f shell has several states in r²SCAN, and a calculation can end in one that is up to 0.1 eV per atom above the lowest, with another gap and another ranking of the magnetic orders.", "The ground state's moments on uranium are the spins alone, without the orbital moments that spin–orbit coupling brings. The real moments on uranium, and their order, may be quite different, or they may vanish.", "r²SCAN+rVV10 can choose the wrong magnetic order, or give one to a crystal that really has none."], "caution": "The crystal's structure or ground state is in some doubt; see the notes after the results.", "values": {"mean_charges_e": {"K": 0.79, "Na": 0.85, "U": 1.79, "Te": -1.05}, "mean_basin_volumes_Å3": {"K": 22.7, "Na": 10.0, "U": 22.4, "Te": 51.9}}, "structure": {"cell": {"a": 7.835, "b": 4.571, "c": 8.368, "beta": 107.71}, "sites": [["K", "1a", 0, 0, 0], ["K", "1e", 0.5, 0.5, 0], ["Na", "1f", 0, 0.5, 0.5], ["U", "1g", 0.5, 0, 0.5], ["Te", "2m", 0.2615, 0, 0.7098], ["Te", "2n", 0.2791, 0.5, 0.2932]], "relaxed_in": "r²SCAN+rVV10", "starting_structure": "a calculated one from the Alexandria database"}, "ground_state": {"method": "r²SCAN+rVV10", "program": "our DFT code", "energy_above_hull_meV_per_atom": 54, "magnetic_order": "antiferromagnetic"}, "notes_on_the_results": {"notes": ["The remaining notes are on the crystal's structure and ground state.", "In r²SCAN+rVV10, a gap as narrow as this crystal's is often half the real one, or less."]}, "run_times": {"this_property": ["Our DFT code, r²SCAN+rVV10 single point with Bader charges (16 atoms, 64 k-points, spin-polarised): 1.7 min on 16 vCPUs (Intel Xeon)."]}}